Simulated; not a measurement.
{"formula": "Ca2PdSn6", "space_group": "Amm2", "property": "plasma frequency and Fermi velocity", "method": {"name": "r²SCAN", "program": "The DFT code and BoltzTraP2 26.3.1", "known_error": "In our tests on 28 metals, its plasma frequencies missed the measured ones by 13% in the median and were mostly too high, most of all in the magnets Fe and FeSn, at 1.7 and 2.6 times the measured."}, "notes": ["BoltzTraP2 interpolated the bands from 1023 irreducible k-points. The sums over the Fermi surface are at 300 K, without spin–orbit coupling. The plasma frequency is Drude's, unscreened. All electrons are taken to have one mean free path λ, which isn't calculated. Correlations that make electrons heavier are left out.", "The remaining notes are on the crystal's structure and ground state.", "r²SCAN puts grey tin, the reference for Sn, about 0.1 eV per atom too far below white tin, the metal (against the real difference in Mehl et al., arXiv:2010.07168). So a metal's formation energy can be about 0.1 eV too high for each Sn atom, as our fit to measured intermetallics also finds, with a wide scatter. That changes its energy above the hull only where elemental Sn is a competing phase."], "structure": {"cell": {"a": 4.49, "b": 4.427, "c": 24.456}, "sites": [["Ca", "2a", 0, 0, 0], ["Ca", "2a", 0, 0, 0.3375], ["Pd", "2b", 0.5, 0, 0.5539], ["Sn", "2a", 0, 0, 0.6136], ["Sn", "2a", 0, 0, 0.7316], ["Sn", "2b", 0.5, 0, 0.115], ["Sn", "2b", 0.5, 0, 0.2332], ["Sn", "2b", 0.5, 0, 0.4475], ["Sn", "2b", 0.5, 0, 0.8746]], "relaxed_in": "r²SCAN", "starting_structure": "a calculated one from the Alexandria database"}, "values": {"plasma_frequency_eV": 4.69, "rms_fermi_velocity_1e5_m_per_s": 7.68, "resistivity_times_mean_free_path_1e-16_ohm_m2": 18.8, "lowest_plasma_frequency_eV": 2.24, "highest_plasma_frequency_eV": 5.66, "resistivity_times_mean_free_path_along_best_axis_1e-16_ohm_m2": 13.3, "resistivity_times_mean_free_path_along_worst_axis_1e-16_ohm_m2": 66.3}, "ground_state": {"method": "r²SCAN", "program": "dft", "energy_above_hull_meV_per_atom": 50, "magnetic_order": "none"}, "notes_on_the_results": {"notes": ["The plasma frequency is 5.66 eV along a, 5.38 along b and 2.24 along c, with a root mean square of 4.69. On their own k-mesh, these sums have 0.39 states per eV and atom at the Fermi level.", "The resistivity times λ is 13.3 × 10⁻¹⁶ Ω m² along a, 14.4 along b and 66.3 along c, with a harmonic mean of 18.8."]}, "run_times": {"this_property": ["r²SCAN single point with band energies, 7 runs (9 atoms, 243 k-points): from 14 s (bands at 85 k-points) to 50 s (bands at 1,023 k-points) on 16 vCPUs (AMD EPYC), summing to 3.7 min.", "BoltzTraP2, band interpolation and Boltzmann transport, 4 runs (9 atoms, 6 bands): from 9 s (85 irreducible k-points) to 17 s (1,023 irreducible k-points) on 4 vCPUs (AMD EPYC), summing to 48 s.", "Together these used 62 vCPU-minutes."]}}